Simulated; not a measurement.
{"material": "amorphous Hf₇₀Zr₂₀Al₁₀ oxide", "family": "amorphous high-κ oxides", "design": {"base": "Hf", "second": "Zr", "second_percent": 20, "third": "Al", "third_percent": 10, "fourth": null, "fourth_percent": 0, "nitrogen": 0}, "nominal_atomic_percent": {"Al": 3.39, "Hf": 23.73, "O": 66.1, "Zr": 6.78}, "method": "One cell of this glass, which learned potentials quenched from the melt and DFT then relaxed. One cell's values scatter about the glass's. Springs kept the hot anions from pairing. So fast a quench leaves more disorder than a real glass has, and the composition may really crystallise or unmix. VASP then calculated the cells in r²SCAN+rVV10 at one k-point, without spin. A cell counts as relaxed if no force is over 0.15 eV/Å. A learned potential proposes how the ions follow a strain or a field, and directions in which it slides are pinned. That can leave one cell's modulus a fifth too high. The moduli are Voigt's averages, an upper bound. Neighbours are counted within 1.32 times the cation's usual distance to its three nearest anions, and their means are over the cations. The mean bond length averages each kind of bond's median. The formation energy is from the elements' crystals and molecules, whose runs had their own cutoff and k-meshes, with no correction. The electrons' responses are plain r²SCAN's. The spectrum is of independent electrons on a finer mesh, with the empty bands raised by HSE06's shift. Tauc's line is fitted where α is 30,000 to 200,000 per cm, and no gap is given where it ends well below the cells' lowest transitions. The index is at 633 nm, from ε∞ in a finite field, with that spectrum's dispersion.", "check_against_measurements": {"summary": "Against measurements on dense films and bulk glasses of oxides and oxynitrides, this method's mean error, and its root-mean-square error in a change, were: density 1% low and 5% (45 cases); Young's modulus 18% low and 21% (29 cases); index 1% high and 3% (34 cases); dielectric constant κ 3% low and 37% (76 cases); Tauc gap 13% low and 23% (31 cases, and 1 with no value). Over amorphous materials of all sorts, they were 1% high and 2% for 50 bond lengths, and 1% high and 13% for 53 coordination numbers. No formation energy or thermal conductivity was compared.", "properties": {"density": {"bar": "met", "least_change_taken_as_resolved": "12%"}, "Young's modulus": {"bar": "missed, with an error in a change of 21% (23% among films), against a bar of 11% and 64% for predicting no change", "least_change_taken_as_resolved": "26%"}, "refractive index": {"bar": "missed, with an error in a change of 4.1% among films, against a bar of 3.5% and 19% for predicting no change", "least_change_taken_as_resolved": "7%"}, "dielectric constant κ": {"bar": "missed, with an error in a change of 37% (45% among films), against a bar of 15% and 90% for predicting no change", "least_change_taken_as_resolved": "57%"}, "Tauc gap": {"bar": "missed, with an error in a change of 23%, against a bar of 9% and 39% for predicting no change", "least_change_taken_as_resolved": "26%"}, "mean bond length": {"bar": "missed, with an error in a change of 2.7% among films, against a bar of 2% and 22% for predicting no change", "least_change_taken_as_resolved": "4%"}, "mean coordination number": {"bar": "missed, with an error in a change of 13% (15% among films), against a bar of 10% and 69% for predicting no change", "least_change_taken_as_resolved": "17%"}}}, "atoms_in_the_cell": {"Al": 2, "Hf": 24, "O": 65, "Zr": 7}, "density_g_per_cm3": 8.702, "youngs_modulus_gpa": 177.372, "mean_coordination": 6.606, "mean_bond_length_angstrom": 2.11, "formation_energy_ev_per_atom": -3.714, "static_dielectric_constant": 21.227, "refractive_index": 2.136, "tauc_gap_ev": 5.387, "bulk_modulus_gpa": 164.375, "shear_modulus_gpa": 67.179, "electronic_dielectric_constant": 4.428, "hse06_gap_between_levels_at_gamma_ev": 5.294, "failures": [], "structure_from_the_learned_potential": {"cubic_cell_side_angstrom": 10.489, "positions_angstrom": {"Al": [[7.506, 8.163, 5.037], [10.444, 8.622, 8.424]], "Hf": [[5.122, 9.356, 6.036], [8.566, 1.947, 8.605], [5.386, 7.223, 0.497], [7.618, 5.42, 6.061], [5.656, 4.136, 2.472], [1.806, 6.777, 3.008], [8.39, 4.395, 0.186], [2.98, 9.581, 1.568], [10.358, 9.605, 3.048], [10.284, 7.159, 5.536], [7.207, 8.299, 8.091], [0.326, 4.912, 7.851], [6.213, 0.342, 3.241], [8.489, 9.856, 0.29], [2.871, 4.159, 0.472], [3.052, 2.03, 3.108], [3.439, 9.766, 8.904], [2.94, 6.739, 7.893], [0.881, 2.267, 5.488], [9.003, 0.021, 6.125], [4.935, 7.252, 3.796], [8.45, 6.64, 2.432], [3.088, 2.377, 8.185], [2.056, 9.728, 5.641]], "O": [[4.179, 5.447, 7.016], [4.382, 2.846, 6.625], [4.387, 1.121, 9.308], [6.331, 8.944, 3.841], [0.175, 0.32, 4.858], [2.501, 1.088, 4.887], [7.308, 0.612, 9.583], [1.376, 6.303, 6.593], [8.485, 7.397, 6.479], [1.621, 3.469, 7.066], [4.309, 2.855, 1.364], [2.239, 3.533, 4.394], [3.733, 7.725, 2.181], [3.132, 6.244, 4.36], [7.525, 1.346, 6.981], [8.884, 8.541, 2.01], [7.184, 9.474, 6.233], [6.704, 10.346, 1.347], [4.277, 0.428, 2.429], [6.744, 3.915, 7.158], [10.136, 8.775, 10.192], [7.868, 6.521, 4.33], [1.814, 5.512, 9.238], [1.211, 8.357, 1.766], [9.377, 3.887, 8.908], [1.87, 8.22, 9.082], [9.5, 3.015, 1.16], [7.725, 4.583, 2.196], [9.474, 6.03, 0.727], [1.191, 8.363, 4.347], [9.115, 8.903, 4.596], [7.465, 3.674, 4.685], [4.081, 3.807, 9.316], [2.172, 0.051, 10.46], [6.645, 2.246, 2.143], [2.491, 0.52, 7.485], [3.273, 8.613, 7.024], [1.816, 2.953, 1.791], [3.713, 8.992, 4.594], [1.588, 0.431, 2.449], [10.168, 2.956, 4.148], [8.889, 9.527, 8.098], [1.759, 2.729, 9.762], [9.589, 5.133, 6.229], [9.807, 0.949, 9.804], [5.343, 0.66, 5.154], [4.346, 9.041, 0.125], [0.391, 8.934, 6.715], [5.393, 9.278, 8.07], [6.966, 3.06, 9.796], [4.76, 2.947, 3.963], [7.146, 8.26, 10.107], [10.143, 6.794, 8.601], [5.388, 5.28, 4.186], [7.865, 1.056, 4.293], [5.806, 7.452, 5.691], [9.983, 1.649, 6.984], [10.351, 6.386, 3.555], [4.45, 6.61, 9.293], [6.387, 6.95, 2.241], [6.862, 6.316, 7.825], [1.727, 5.729, 1.31], [6.674, 5.562, 10.358], [9.524, 0.538, 1.875], [4.453, 5.337, 1.335]], "Zr": [[8.603, 2.703, 3.068], [3.779, 4.423, 5.281], [6.309, 2.373, 5.778], [0.722, 1.531, 0.692], [5.863, 1.452, 0.228], [5.691, 4.865, 8.682], [0.675, 6.992, 10.471]]}}, "structure_relaxed_by_dft": {"cubic_cell_side_angstrom": 10.471, "positions_angstrom": {"Al": [[7.507, 8.17, 5.016], [10.422, 8.614, 8.402]], "Hf": [[5.119, 9.331, 6.013], [8.54, 1.939, 8.585], [5.387, 7.224, 0.498], [7.5, 5.458, 6.024], [5.67, 4.139, 2.486], [1.821, 6.775, 2.991], [8.367, 4.37, 0.179], [2.98, 9.575, 1.564], [10.355, 9.594, 3.049], [10.228, 7.123, 5.506], [7.2, 8.29, 8.074], [0.282, 4.91, 7.815], [6.218, 0.342, 3.234], [8.481, 9.848, 0.286], [2.861, 4.163, 0.48], [3.052, 2.024, 3.106], [3.434, 9.745, 8.883], [2.917, 6.716, 7.875], [0.892, 2.25, 5.487], [8.993, 0.017, 6.114], [4.941, 7.22, 3.779], [8.467, 6.622, 2.41], [3.063, 2.378, 8.179], [2.054, 9.695, 5.631]], "O": [[4.184, 5.448, 7.009], [4.364, 2.838, 6.631], [4.361, 1.124, 9.286], [6.302, 8.924, 3.852], [0.197, 0.311, 4.856], [2.512, 1.074, 4.876], [7.283, 0.61, 9.571], [1.366, 6.278, 6.556], [8.442, 7.404, 6.483], [1.61, 3.47, 7.051], [4.319, 2.864, 1.362], [2.237, 3.513, 4.392], [3.739, 7.73, 2.174], [3.155, 6.214, 4.332], [7.509, 1.346, 6.962], [8.885, 8.526, 2.01], [7.171, 9.474, 6.214], [6.697, 10.307, 1.349], [4.295, 0.444, 2.4], [6.72, 3.911, 7.137], [10.108, 8.756, 10.169], [7.934, 6.542, 4.322], [1.784, 5.498, 9.206], [1.215, 8.346, 1.75], [9.345, 3.874, 8.888], [1.865, 8.212, 9.058], [9.498, 3.017, 1.155], [7.734, 4.576, 2.195], [9.447, 6.019, 0.682], [1.192, 8.337, 4.326], [9.111, 8.89, 4.591], [7.449, 3.655, 4.657], [4.047, 3.813, 9.302], [2.169, 0.06, 10.44], [6.634, 2.231, 2.155], [2.47, 0.512, 7.465], [3.28, 8.582, 7.005], [1.823, 2.954, 1.794], [3.707, 8.96, 4.579], [1.599, 0.428, 2.456], [10.171, 2.939, 4.133], [8.873, 9.535, 8.092], [1.742, 2.738, 9.751], [9.503, 5.144, 6.225], [9.786, 0.95, 9.789], [5.331, 0.657, 5.141], [4.354, 9.052, 0.122], [0.378, 8.902, 6.691], [5.384, 9.259, 8.051], [6.939, 3.052, 9.775], [4.749, 2.959, 3.966], [7.132, 8.232, 10.096], [10.119, 6.791, 8.556], [5.45, 5.273, 4.255], [7.876, 1.029, 4.278], [5.844, 7.414, 5.682], [9.967, 1.642, 6.977], [10.347, 6.367, 3.51], [4.403, 6.592, 9.315], [6.387, 6.921, 2.253], [6.836, 6.305, 7.85], [1.72, 5.724, 1.296], [6.624, 5.529, 10.383], [9.515, 0.539, 1.869], [4.423, 5.341, 1.416]], "Zr": [[8.603, 2.693, 3.064], [3.768, 4.418, 5.285], [6.292, 2.373, 5.768], [0.722, 1.534, 0.691], [5.827, 1.431, 0.244], [5.674, 4.841, 8.68], [0.67, 6.978, 10.44]]}}, "run_times": ["melt and quench on the learned potential PET-MAD-S 1.6 (with VASP's single points, to correct its pressure), 6 runs (98 to 103 atoms): 7,082 to 10,387 s each on 4 vCPUs (AMD EPYC).", "r²SCAN+rVV10 relaxation in VASP, 6 runs (98 to 103 atoms): 401 to 672 s each on 16 vCPUs (AMD EPYC).", "r²SCAN response to a field in VASP, 4 runs (98 to 103 atoms): 1,231 to 1,819 s each on 16 vCPUs (AMD EPYC, Intel Xeon).", "r²SCAN+rVV10 force constants in VASP, 4 runs (98 to 103 atoms): 486 to 955 s each on 16 vCPUs (AMD EPYC, Intel Xeon).", "r²SCAN+rVV10 elastic constants in VASP, 6 runs (98 to 103 atoms): 805 to 2,010 s each on 16 vCPUs (AMD EPYC, Intel Xeon).", "HSE06 levels in VASP, 4 runs (98 to 103 atoms): 216 to 329 s each on 16 vCPUs (AMD EPYC).", "r²SCAN optical spectrum in VASP, 4 runs (98 to 103 atoms): 555 to 1,000 s each on 16 vCPUs (AMD EPYC)."]}